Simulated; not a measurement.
{"formula": "WSi2", "space_group": "I4/mmm", "property": "relaxed structure and ground state", "method": {"name": "optB86b-vdW", "program": "VASP 6.6.1", "in_general": "The crystal is relaxed with density functional theory in VASP, a plane-wave PAW code, using optB86b-vdW, a nonlocal van der Waals functional, with spin. DFT starts from a learned potential's guess (PET-MAD or PET-OMat) where that lies near the starting structure, and from the starting structure too where the guess goes far. A few collinear magnetic orders are tried wherever a moment survives, and the relaxation keeps the starting symmetry unless such an order lowers it. All this is at 0 K, for perfectly ordered crystals, without zero-point energy, spin–orbit coupling or a Hubbard U. VASP gives the energies, forces and stresses, and our own optimiser moves the atoms and the cell, with the stress corrected for the finite cutoff."}, "structure": {"cell": {"a": 3.223, "c": 7.853}, "sites": [["W", "2a", 0, 0, 0], ["Si", "4e", 0, 0, 0.3348]], "relaxed_in": "optB86b-vdW", "starting_structure": "a measured one from the Crystallography Open Database", "before_relaxation": {"space_group": "I4/mmm", "cell": {"a": 3.214, "c": 7.83}, "sites": [["W", "2a", 0, 0, 0], ["Si", "4e", 0, 0, 0.3347]]}}, "values": {"volume_Å3_per_atom": 13.6, "density_g_per_cm3": 9.77, "formation_energy_eV_per_atom": -0.318, "band_gap_eV": 0.0, "magnetic_order": "none"}, "measured": ["Measured at an unlisted temperature: a = 3.214 Å and c = 7.830 Å (Materials Research Society Symposia Proceedings 646 N4.3.1, 2001; COD 1532195). The relaxed volume is 0.9% larger. In the measured cell, the relaxed fractional coordinates put every atom within 0.01 Å of its measured place."], "notes_on_the_results": {"notes": ["Relaxed WSi₂: space group I4/mmm, 3 atoms in the primitive cell, 13.60 Å³ per atom, 9.77 g/cm³", "Neighbours: W has 10 Si (8 at 2.62 and 2 at 2.63 Å) and 4 W at 3.22 Å. Si has 5 Si (1 at 2.59 and 4 at 2.64 Å) and 5 W (4 at 2.62 and 1 at 2.63 Å).", "Formation energy: −0.318 eV per atom, from bcc W (space group Im-3m) and Si (space group Fd-3m).", "Magnetism: no moments. No lower state came from starting with parallel spins.", "Band gap (optB86b-vdW): none, so it is a metal. Its electrons could fill whole bands, but these overlap the next by at least 1.22 eV. The density of states at the Fermi level, averaged over about 0.1 eV, is 0.07 per eV per atom."]}, "run_times": {"this_calculation": ["VASP, optB86b-vdW single point, 3 runs (3 atoms, light settings): from 12 s (576 k-points) to 32 s (576 k-points, spin-polarised) on 16 vCPUs, summing to 62 s.", "The learned potential PET-OMat, finite-difference Hessian to precondition DFT's relaxation, 2 runs (3 atoms): 12 to 13 s each on 4 vCPUs (AMD EPYC).", "VASP, optB86b-vdW relaxation, 2 runs (3 atoms, 3 steps): 55 s (512 k-points) and 79 s (3,087 k-points) on 16 vCPUs (AMD EPYC).", "VASP, optB86b-vdW single point with band energies (3 atoms, 1,125 k-points, bands at 284 k-points): 39 s on 16 vCPUs (AMD EPYC).", "Together these used 64 vCPU-minutes."]}}